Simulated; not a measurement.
{"formula": "ScCuAl", "space_group": "P-62m", "property": "electric field gradients and quadrupole couplings", "method": {"name": "r²SCAN", "program": "dft", "known_error": "In our tests on 74 crystals, 83 quadrupole couplings of various elements lay typically 10% from the measured ones, and within 25% four times in five, though small ones can be far off."}, "notes": ["The gradients are for atoms at rest. Vzz is the tensor's principal value of largest size. A coupling is the size of eQVzz/h, for the isotope's tabulated quadrupole moment Q (Stone, IAEA, INDC(NDS)-0833, 2021). A site's number counts its element's sites in the structure's order."], "caution": "Some of these results are doubtful; see the notes after them.", "structure": {"cell": {"a": 6.935, "c": 3.563}, "sites": [["Sc", "3f", 0.4102, 0, 0], ["Cu", "1a", 0, 0, 0], ["Cu", "2d", "1/3", "2/3", 0.5], ["Al", "3g", 0.7491, 0, 0.5]], "relaxed_in": "r²SCAN", "starting_structure": "a calculated one from the Alexandria database"}, "values": {"sites": {"Sc": {"Vzz_1e21_V_per_m2": -1.36, "asymmetry": 0.84, "isotope": "45Sc", "quadrupole_coupling_size_MHz": 7.21, "highest_NQR_line_MHz": 1.43}, "Cu1": {"Vzz_1e21_V_per_m2": 2.92, "asymmetry": 0.0, "Vzz_axis": "along c", "isotope": "63Cu", "quadrupole_coupling_size_MHz": 15.5, "highest_NQR_line_MHz": 7.77}, "Cu2": {"Vzz_1e21_V_per_m2": 3.4, "asymmetry": 0.0, "Vzz_axis": "along c", "isotope": "63Cu", "quadrupole_coupling_size_MHz": 18.1, "highest_NQR_line_MHz": 9.04}, "Al": {"Vzz_1e21_V_per_m2": 0.99, "asymmetry": 0.92, "isotope": "27Al", "quadrupole_coupling_size_MHz": 3.49, "highest_NQR_line_MHz": 0.935}}}, "ground_state": {"method": "r²SCAN", "program": "dft", "energy_above_hull_meV_per_atom": 0, "magnetic_order": "none"}, "notes_on_the_results": {"notes": ["At Cu1, a coarser mesh of k-points changes the gradient by 13%.", "By Löwdin's projections, Cu1's d orbitals hold 9.69 electrons, and dxy + dx²−y² − (dxz + dyz)/2 − dz² is +0.01, with z along the axis of Vzz; Cu2's d orbitals hold 9.66 electrons, and dxy + dx²−y² − (dxz + dyz)/2 − dz² is −0.01, with z along the axis of Vzz. These counts move charge from anions to cations, so they compare only between sites with like neighbours, and to about 0.03 electron. A positive imbalance makes Vzz more positive, but uneven p orbitals, which aren't counted, often outweigh it.", "At Sc and Al, a coarser mesh of k-points may change the gradient by up to a quarter, or by 0.04 × 10²¹ V/m² where it is small.", "Where the asymmetry is near 1, Vzz's sign and axis say little.", "The remaining notes are on the crystal's structure and ground state.", "Learned potentials relaxed some other structures of this formula and put them higher, and DFT didn't calculate them, so one may still be lower."]}, "run_times": {"this_property": ["r²SCAN single point with electric field gradients (9 atoms, 3,312 k-points): 20 s on 16 vCPUs (AMD EPYC).", "r²SCAN single point with electric field gradients (9 atoms, 1,458 k-points): 32 s on 4 vCPUs (AMD EPYC).", "r²SCAN single point (9 atoms, 832 k-points): 26 s on 4 vCPUs (AMD EPYC).", "Together these used 9.2 vCPU-minutes."]}}